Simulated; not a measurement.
{"formula": "Pb7SnTe8", "space_group": "Fm-3m", "property": "surface energy and band edges", "of": {"face": "(1 1 0)", "termination": "half a plane of Pb4Te4, with Pb3SnTe4 at 2.29 Å beneath it as cut"}, "method": {"name": "r²SCAN+rVV10 on a slab, with HSE06 for the band edges that are marked so", "program": "dft", "known_error": "In our tests on ten faces, ionisation energies were on average 0.4 eV off in HSE06 and 0.8 in r²SCAN, and up to 1.1 and 1.7 too low (MgO), and seven faces' affinities 0.3 and 0.4 eV off on average, and up to 0.9 and 1.2; the surface energy is untested."}, "notes": ["The cut leaves half of one plane on each side, and a face that ends in a whole plane can have very different values.", "The cut breaks 11.8 Pb–Te (3.24 to 3.27 Å) and 1.7 Sn–Te (3.20 Å) bonds per nm², for the two new faces together.", "The slab is bare and stoichiometric. A learned potential (PET-OMat) chose its cut and starting positions, from which r²SCAN+rVV10 relaxed it, with its middle held. A reconstruction may have been missed.", "The remaining notes are on the crystal's structure and ground state.", "Without spin–orbit coupling, the gap in r²SCAN+rVV10 of a compound of Pb, Bi or Po can be far wider than the real one, as it is in PbTe and Bi₂Te₃.", "With spin–orbit coupling a gap in r²SCAN+rVV10 is usually too narrow, so it needn't be nearer the real one than the gap without."], "caution": "Some of these results are doubtful; see the notes after them.", "values": {"surface_energy_J_per_m2": 0.44, "ionisation_energy_eV": 4.33, "electron_affinity_eV": 3.74, "ionisation_energy_hse06_eV": 4.41, "electron_affinity_hse06_eV": 3.68, "gap_at_face_eV": 0.59, "tensile_surface_stress_averaged_over_directions_N_per_m": 0.1, "outer_atoms_move_out_from_slab_middle_A": {"Te": -0.05, "Pb": -0.31}}, "structure": {"cell": {"a": 12.943}, "sites": [["Pb", "4a", 0, 0, 0], ["Pb", "24d", 0, 0.25, 0.25], ["Sn", "4b", 0.5, 0.5, 0.5], ["Te", "8c", 0.25, 0.25, 0.25], ["Te", "24e", 0.2527, 0, 0]], "relaxed_in": "r²SCAN+rVV10", "starting_structure": "an ordered model of a disordered alloy, made by putting other elements into a structure from the Materials Project or the Crystallography Open Database and relaxing it with the learned potential PET-OMat", "slab": {"atoms": 80, "thickness_A": 22.9, "surface_cell": {"a": 9.15, "b": 12.94, "gamma": 90.0}}}, "ground_state": {"method": "r²SCAN+rVV10", "program": "dft", "energy_above_hull_meV_per_atom": 2, "magnetic_order": "none"}, "notes_on_the_results": {"notes": ["The values leave out spin–orbit coupling, which takes the crystal's gap from 0.59 to 0.00 eV, and can move both band edges. If it inverts the bands, the real face may have states that cross the gap."]}, "run_times": {"this_property": ["The learned potential PET-OMat, first guess at the structure, which DFT may not use (16 atoms): 8 s on 4 vCPUs (AMD EPYC).", "The learned potential PET-OMat, screening and relaxations of candidate slabs, 3 runs (at most 128 atoms): from 60 s (1 face) to 2.6 min (8 faces) on 16 vCPUs (AMD EPYC), summing to 4.9 min.", "r²SCAN+rVV10 single point, 14 runs (cell with vacuum): from 19 s (32 atoms, 16 k-points) to 2.4 min (80 atoms, 12 k-points) on 16 vCPUs (AMD EPYC), summing to 17 min.", "r²SCAN+rVV10 single point, 4 runs: from 30 s (32 atoms, 4 k-points, cell with vacuum) to 48 s (16 atoms, 96 k-points) on 4 vCPUs (AMD EPYC), summing to 2.6 min.", "r²SCAN+rVV10 relaxation in a fixed cell, 8 runs (cell with vacuum): from 21 s (32 atoms, 9 k-points, 4 steps) to 4.0 min (80 atoms, 9 k-points, 6 steps) on 16 vCPUs (AMD EPYC), summing to 14 min.", "r²SCAN+rVV10 single point with band energies, 4 runs (cell with vacuum): from 43 s (48 atoms, 16 k-points, bands at 8 k-points) to 5.2 min (80 atoms, 8 k-points, bands at 14 k-points) on 16 vCPUs (AMD EPYC), summing to 14 min.", "r²SCAN+rVV10 single point with band energies, 2 runs (16 atoms, bands at 1 k-point): 9 s (3×3×3 k-mesh) and 15 s (4×4×4 k-mesh) on 4 vCPUs (AMD EPYC).", "HSE06 single point with band energies (16 atoms, 3×3×3 k-mesh, bands at 1 k-point): 28 s on 16 vCPUs (AMD EPYC).", "HSE06 single point (32 atoms, 4 k-points, cell with vacuum): 14 min on 16 vCPUs (AMD EPYC).", "HSE06 single point, 3 runs (48 atoms, 4 k-points, cell with vacuum): 54 to 74 min each on 32 vCPUs, summing to 3.1 h.", "Together these used 116 vCPU-hours.", "These runs were for 4 cuts of its faces together."]}}